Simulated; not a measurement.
{"formula": "C24H20BRb", "space_group": "I-42m", "property": "phonon spectrum", "method": {"name": "harmonic phonons by finite displacements in r²SCAN+rVV10", "program": "The DFT code for the forces and phonopy 4.13 for the interpolation, with our own scripts for the force constants and sums", "known_error": "In our tests of r²SCAN on insulators without moments, the highest optical frequency at Γ, without any longitudinal shift, was typically 1.3% from the measured one (91 crystals) and the entropy at 298 K 1.2% (62), with nine in ten within about 6 and 4%, but one soft polar mode was 30% too low."}, "notes": ["The force constants are from frozen waves at 4 distinct wavevectors, on a superlattice that is at least 15 Å across.", "The LO–TO splitting is from Born charges and ε∞ found by perturbation theory with r²SCAN.", "The sums over the modes are given whether or not the crystal survives to each temperature, and leave out anharmonicity and thermal expansion.", "An instability between the calculated wavevectors could be missed, as could a weak one to a uniform strain.", "The Debye temperature is that of a Debye spectrum with the same mean frequency, and can lie far from the usual one, which rests on the sound waves.", "The dispersion's lines are in the reciprocal axes of the conventional cell, and run from Γ up to the wave that doubles the primitive cell. A point with * is interpolated, which is least sure for the lowest branches, and can make a real mode imaginary. At ζ = 0 the longitudinal modes have their shift for that direction. Only the lowest and the highest modes are listed, and … stands for the rest.", "Wavevectors q are in the reciprocal axes of the conventional cell. After ≡ comes the shortest equivalent one.", "The remaining notes are on the crystal's structure and ground state.", "The gap in r²SCAN+rVV10 is typically 20 to 30% too narrow, by our tests."], "caution": "Some of these results are doubtful; see the notes after them.", "structure": {"cell": {"a": 11.008, "c": 7.984}, "sites": [["Rb", "2a", 0, 0, 0], ["B", "2b", 0, 0, 0.5], ["C", "8i", 0.0824, 0.0824, 0.3729], ["C", "8i", 0.2096, 0.2096, 0.1164], ["C", "16j", 0.0395, 0.1926, 0.3065], ["C", "16j", 0.1014, 0.2554, 0.1812], ["H", "8i", 0.2571, 0.2571, 0.0168], ["H", "16j", 0.0459, 0.2292, 0.6482], ["H", "16j", 0.0644, 0.3398, 0.1328]], "relaxed_in": "r²SCAN+rVV10", "starting_structure": "a measured one from the Crystallography Open Database"}, "values": {"has_imaginary_modes": null, "highest_frequency_cm-1": 3168, "optical_frequencies_at_gamma_cm-1": [69, 69, 71, 75, 87, 87, 93, 99, 99, 114, 118, 118, 148, 148, 152, 220, 220, 223, 246, 253, 272, 272, 277, 314, 396, 413, 413, 421, 475, 475, 502, 555, 609, 628, 628, 630, 636, 638, 638, 683, 729, 729, 732, 742, 758, 758, 766, 800, 865, 865, 873, 875, 883, 883, 886, 937, 937, 946, 951, 987, 995, 995, 1002, 1010, 1013, 1013, 1015, 1015, 1016, 1016, 1019, 1046, 1046, 1046, 1048, 1080, 1093, 1093, 1094, 1128, 1137, 1137, 1172, 1172, 1172, 1173, 1174, 1197, 1197, 1198, 1200, 1297, 1316, 1316, 1316, 1348, 1350, 1355, 1355, 1449, 1451, 1451, 1458, 1500, 1500, 1504, 1504, 1582, 1588, 1588, 1590, 1605, 1605, 1608, 1610, 3131, 3132, 3132, 3134, 3135, 3138, 3138, 3138, 3155, 3156, 3157, 3157, 3158, 3158, 3158, 3159, 3167, 3167, 3168, 3168], "frequencies_at_zone_boundary_cm-1": {"q = (1/2, 1/2, 0)": [24, 26, 49, 53, 57, 75, 76, 83, 96, 96, 98, 109, 110, 117, 121, 142, 146, 155, 215, 218, 220, 242, 259, 266, 273, 279, 317, 396, 413, 413, 421, 475, 476, 501, 553, 610, 628, 629, 630, 635, 638, 638, 682, 729, 729, 731, 746, 758, 759, 767, 802, 865, 865, 869, 878, 882, 884, 887, 936, 937, 947, 949, 987, 996, 998, 1001, 1007, 1012, 1013, 1015, 1015, 1017, 1017, 1020, 1046, 1046, 1047, 1048, 1083, 1092, 1093, 1094, 1127, 1136, 1137, 1169, 1171, 1173, 1174, 1175, 1196, 1197, 1199, 1201, 1296, 1316, 1316, 1318, 1349, 1350, 1354, 1355, 1446, 1451, 1455, 1456, 1500, 1500, 1504, 1505, 1584, 1588, 1589, 1589, 1605, 1605, 1608, 1610, 3131, 3131, 3132, 3134, 3136, 3138, 3138, 3140, 3155, 3156, 3156, 3157, 3158, 3158, 3159, 3159, 3167, 3167, 3168, 3168], "q = (0, 0, 1) ≡ (1, 0, 0)": [26, 37, 56, 56, 62, 62, 82, 91, 94, 94, 105, 109, 109, 119, 121, 140, 140, 158, 214, 215, 215, 240, 262, 268, 268, 281, 320, 396, 413, 413, 420, 476, 476, 500, 551, 610, 628, 628, 631, 635, 638, 638, 682, 728, 730, 730, 749, 758, 758, 769, 804, 865, 865, 866, 879, 883, 883, 890, 935, 935, 944, 952, 988, 999, 1000, 1000, 1005, 1012, 1012, 1013, 1013, 1017, 1018, 1022, 1045, 1046, 1046, 1049, 1087, 1091, 1093, 1093, 1126, 1136, 1136, 1169, 1173, 1173, 1173, 1175, 1196, 1196, 1201, 1201, 1294, 1316, 1316, 1319, 1348, 1353, 1354, 1354, 1445, 1453, 1455, 1455, 1501, 1501, 1503, 1504, 1585, 1588, 1588, 1588, 1605, 1605, 1608, 1610, 3131, 3132, 3132, 3134, 3135, 3138, 3138, 3139, 3155, 3156, 3156, 3158, 3158, 3158, 3159, 3159, 3166, 3168, 3168, 3168], "q = (1/2, 0, 1/2)": [37, 39, 51, 54, 59, 72, 77, 85, 92, 93, 112, 113, 120, 122, 122, 134, 136, 137, 218, 219, 219, 244, 256, 270, 271, 280, 317, 405, 412, 412, 413, 476, 476, 505, 545, 616, 628, 628, 632, 634, 639, 639, 682, 729, 730, 739, 739, 758, 759, 774, 792, 863, 863, 875, 878, 881, 884, 886, 937, 937, 946, 951, 994, 995, 999, 999, 1008, 1012, 1013, 1014, 1014, 1016, 1017, 1017, 1045, 1046, 1047, 1048, 1084, 1092, 1093, 1094, 1126, 1137, 1137, 1170, 1172, 1172, 1174, 1174, 1197, 1197, 1198, 1203, 1294, 1316, 1316, 1319, 1348, 1351, 1355, 1355, 1446, 1453, 1454, 1456, 1500, 1500, 1504, 1504, 1584, 1588, 1588, 1589, 1605, 1605, 1607, 1611, 3132, 3132, 3132, 3134, 3135, 3137, 3138, 3138, 3156, 3156, 3156, 3156, 3158, 3158, 3158, 3159, 3167, 3168, 3168, 3168]}, "dispersion_cm-1": {"(ζ, 0, 0)": {"ζ = 0": [0, 0, 0, 69, 69, 71, 75, 87, 88, 93, 99, 100, 114, 117, 118, 148, 148, 152, "…", 3158, 3159, 3167, 3167, 3168, 3168], "ζ = 1/2*": [24, 33, 43, 54, 63, 69, 78, 86, 91, 97, 99, 102, 115, 119, 121, "…", 3159, 3167, 3167, 3168, 3168], "ζ = 1": [26, 37, 56, 56, 62, 62, 82, 91, 94, 94, 105, 109, 109, 119, 121, 140, 140, 158, 214, 215, 215, "…", 3159, 3159, 3159, 3166, 3168, 3168, 3168]}, "(ζ, ζ, 0)": {"ζ = 0": [0, 0, 0, 69, 69, 71, 75, 87, 88, 93, 99, 100, 114, 117, 118, 148, 148, 152, "…", 3158, 3159, 3167, 3167, 3168, 3168], "ζ = 1/4*": [15, 17, 37, 61, 62, 74, 76, 85, 92, 95, 98, 102, 115, 118, 120, "…", 3159, 3167, 3167, 3168, 3168], "ζ = 1/2": [24, 26, 49, 53, 57, 75, 76, 83, 96, 96, 98, 109, 110, 117, 121, "…", 3159, 3167, 3167, 3168, 3168]}, "(0, 0, ζ)": {"ζ = 0": [0, 0, 0, 69, 69, 71, 75, 87, 87, 93, 99, 99, 114, 117, 120, 148, 148, 152, 220, 220, 223, 246, "…", 3158, 3158, 3159, 3167, 3167, 3168, 3168], "ζ = 1/2*": [32, 32, 51, 63, 63, 72, 76, 83, 93, 93, 113, 113, 118, 121, 123, 135, 136, 136, 218, 219, 219, "…", 3158, 3158, 3159, 3167, 3168, 3168, 3168], "ζ = 1": [26, 37, 56, 56, 62, 62, 82, 91, 94, 94, 105, 109, 109, 119, 121, 140, 140, 158, 214, 215, 215, "…", 3159, 3159, 3159, 3166, 3168, 3168, 3168]}}, "density_of_states": {"bin_width_cm-1": 200, "percent_of_modes": [13, 7, 5, 11, 11, 20, 7, 9, 3, 0, 0, 0, 0, 0, 0, 14]}, "mean_frequency_cm-1": 1171, "mean_frequency_by_element_cm-1": {"Rb": 85, "B": 830, "C": 831, "H": 1650}, "debye_temperature_of_the_mean_frequency_K": 2246, "widest_gap_cm-1": 1520, "branch_groups": [{"branches": 15, "range_cm-1": [0, 124], "kinetic_energy_percent": {"C": 71, "Rb": 18}}, {"branches": 3, "range_cm-1": [134, 158], "kinetic_energy_percent": {"C": 74, "H": 18}}, {"branches": 3, "range_cm-1": [214, 223], "kinetic_energy_percent": {"C": 85, "H": 15}}, {"branches": 1, "range_cm-1": [240, 246], "kinetic_energy_percent": {"C": 92}}, {"branches": 4, "range_cm-1": [253, 281], "kinetic_energy_percent": {"C": 86, "H": 13}}, {"branches": 1, "range_cm-1": [314, 320], "kinetic_energy_percent": {"C": 86, "H": 14}}, {"branches": 1, "range_cm-1": [396, 405], "kinetic_energy_percent": {"C": 70, "H": 30}}, {"branches": 3, "range_cm-1": [412, 421], "kinetic_energy_percent": {"C": 71, "H": 29}}, {"branches": 2, "range_cm-1": [475, 476], "kinetic_energy_percent": {"C": 75, "H": 21}}, {"branches": 1, "range_cm-1": [500, 505], "kinetic_energy_percent": {"C": 76, "H": 17}}, {"branches": 1, "range_cm-1": [545, 555], "kinetic_energy_percent": {"C": 76, "H": 24}}, {"branches": 1, "range_cm-1": [609, 616], "kinetic_energy_percent": {"C": 76, "H": 12, "B": 11}}, {"branches": 6, "range_cm-1": [628, 639], "kinetic_energy_percent": {"C": 88}}, {"branches": 1, "range_cm-1": [681, 683], "kinetic_energy_percent": {"C": 91}}, {"branches": 4, "range_cm-1": [728, 749], "kinetic_energy_percent": {"H": 54, "C": 46}}, {"branches": 3, "range_cm-1": [758, 774], "kinetic_energy_percent": {"C": 52, "H": 44}}, {"branches": 1, "range_cm-1": [792, 804], "kinetic_energy_percent": {"C": 59, "H": 41}}, {"branches": 7, "range_cm-1": [863, 890], "kinetic_energy_percent": {"H": 52, "C": 27, "B": 21}}, {"branches": 2, "range_cm-1": [935, 937], "kinetic_energy_percent": {"H": 69, "C": 30}}, {"branches": 2, "range_cm-1": [944, 952], "kinetic_energy_percent": {"H": 65, "C": 33}}, {"branches": 12, "range_cm-1": [987, 1022], "kinetic_energy_percent": {"H": 53, "C": 47}}, {"branches": 4, "range_cm-1": [1045, 1049], "kinetic_energy_percent": {"C": 63, "H": 36}}, {"branches": 4, "range_cm-1": [1080, 1094], "kinetic_energy_percent": {"H": 55, "C": 45}}, {"branches": 1, "range_cm-1": [1126, 1128], "kinetic_energy_percent": {"C": 74, "H": 26}}, {"branches": 2, "range_cm-1": [1136, 1137], "kinetic_energy_percent": {"C": 63, "H": 21, "B": 16}}, {"branches": 5, "range_cm-1": [1169, 1175], "kinetic_energy_percent": {"H": 77, "C": 18}}, {"branches": 4, "range_cm-1": [1196, 1203], "kinetic_energy_percent": {"H": 85, "C": 14}}, {"branches": 1, "range_cm-1": [1294, 1297], "kinetic_energy_percent": {"C": 66, "H": 34}}, {"branches": 3, "range_cm-1": [1316, 1319], "kinetic_energy_percent": {"C": 65, "H": 34}}, {"branches": 4, "range_cm-1": [1347, 1355], "kinetic_energy_percent": {"C": 57, "H": 43}}, {"branches": 4, "range_cm-1": [1445, 1458], "kinetic_energy_percent": {"C": 57, "H": 43}}, {"branches": 4, "range_cm-1": [1500, 1505], "kinetic_energy_percent": {"C": 55, "H": 45}}, {"branches": 4, "range_cm-1": [1582, 1590], "kinetic_energy_percent": {"C": 86, "H": 14}}, {"branches": 4, "range_cm-1": [1605, 1611], "kinetic_energy_percent": {"C": 89, "H": 11}}, {"branches": 8, "range_cm-1": [3131, 3140], "kinetic_energy_percent": {"H": 92}}, {"branches": 8, "range_cm-1": [3155, 3159], "kinetic_energy_percent": {"H": 92}}, {"branches": 4, "range_cm-1": [3166, 3168], "kinetic_energy_percent": {"H": 91}}], "zero_point_energy_meV_per_atom": 217.7, "vibrational_free_energy_meV_per_atom": {"50 K": 217, "100 K": 216, "200 K": 211, "298 K": 204, "600 K": 162, "1000 K": 72}, "vibrational_entropy_J_per_K_mol_atoms": {"50 K": 1.3, "100 K": 3.2, "200 K": 6.3, "298 K": 9.1, "600 K": 17.2, "1000 K": 26.0}, "isochoric_heat_capacity_J_per_K_mol_atoms": {"50 K": 2.0, "100 K": 3.5, "200 K": 5.8, "298 K": 8.4, "600 K": 15.0, "1000 K": 19.2}, "isochoric_specific_heat_at_298_K_J_per_g_K": 0.956, "mean_on_site_force_constant_N_per_m": {"Rb": 44, "B": 486, "C": 759, "H": 226}, "rms_displacement_along_one_axis_at_298_K_Å": null, "rms_displacement_along_one_axis_at_0_K_Å": null, "rms_displacement_by_axis_at_298_K_Å": null}, "ground_state": {"method": "r²SCAN+rVV10", "program": "dft", "energy_above_hull_meV_per_atom": 133, "magnetic_order": "none"}, "notes_on_the_results": {"notes": ["The mode of 26 cm⁻¹ at the zone-boundary point q = (0, 0, 1) ≡ (1, 0, 0) is within the calculation's noise of zero, and so might be imaginary.", "The optical frequencies at Γ are without the shift of the longitudinal modes, which takes none above the highest.", "The zone's boundary is listed only where a wave doubles the cell. The softest mode there has 64% of its kinetic energy on C and 29% on Rb, and moves the atoms mostly perpendicular to c.", "A mode at Γ or on the zone's boundary is too soft, beside the calculation's noise, to be sure of its frequency or that it's real, so the displacements are unsettled and may be far off, and the sums at 50 to 200 K are less sure than the rest."]}, "run_times": {"this_property": ["r²SCAN+rVV10 single point (46 atoms, 24 k-points): 22 s on 4 vCPUs (AMD EPYC).", "r²SCAN+rVV10 single point, 167 runs: from 7 s (46 atoms, 24 k-points) to 29 s (92 atoms, 12 k-points) on 16 vCPUs (AMD EPYC), summing to 41 min.", "r²SCAN DFPT permittivity and Born charges with their ground state (46 atoms, 3×3×3 k-mesh, further k-points of its own for the field's response): 17 s on 16 vCPUs (AMD EPYC).", "phonopy, phonon spectrum and thermal properties from given force constants (46 atoms): 16 s on 4 vCPUs (AMD EPYC).", "phonopy, phonon density of states from given force constants (46 atoms): 7 s on 4 vCPUs (AMD EPYC).", "phonopy, phonon dispersion from given force constants (46 atoms): 2 s on 4 vCPUs (AMD EPYC).", "Together these used 11 vCPU-hours."]}}